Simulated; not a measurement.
{"formula": "Sr2MgTeO6", "space_group": "C2/m", "property": "point defect", "of": {"defect": "Te vacancy"}, "method": {"name": "HSE06 supercell at one k-point, with the atoms held where r²SCAN left them after a search in PBEsol, and corrected for its size", "program": "VASP 6.6.1, with our DFT code for the band gap and the permittivities, and pydefect 0.10.1 for the correction", "known_error": "This sort of defect wasn't checked systematically, but donors' levels deeper than 0.1 eV were 0.3 eV from measured ones on average, and anion vacancies' 0.5 eV; it binds localised holes less deeply than our study in r²SCAN, by up to 2 eV in the widest gaps."}, "notes": ["Charges from +4 to −6 were calculated, in a supercell of 60 atoms whose images lie 9.7 Å apart. There, at one mean-value k-point, away from Γ, VASP relaxed 94 defect structures with PBEsol, and then, with r²SCAN, the best at each charge that the defect held. A relaxation stops, often at its first step in the second functional, once it is predicted to gain under 4 meV more in the first or 8 meV in the second, and that gain is counted. One that runs out of steps may have up to 50 meV left. The size correction (after Kumagai and Oba) uses a static permittivity of 12.9 to 15.8 by axis.", "Only the nearest neighbours are listed, so longer bonds may be left out.", "The remaining notes are on the crystal's structure and ground state.", "The gap in r²SCAN is typically 20 to 30% too narrow, by our tests."], "caution": "Some of these results are doubtful; see the notes after them.", "values": {"host_band_gap_eV": 4.58, "stable_charges": null, "transition_levels": [{"charges": "+3/+2", "above_valence_band_eV": 0.76, "below_conduction_band_eV": 3.82}, {"charges": "+2/-2", "above_valence_band_eV": null, "below_conduction_band_eV": null}, {"charges": "-2/-6", "above_valence_band_eV": null, "below_conduction_band_eV": null}]}, "structure": {"cell": {"a": 9.694, "b": 5.596, "c": 5.63, "beta": 125.43}, "sites": [["Sr", "4i", 0.2499, 0, 0.7481], ["Mg", "2a", 0, 0, 0], ["Te", "2d", 0, 0.5, 0.5], ["O", "4i", 0.2594, 0, 0.2133], ["O", "8j", 0.024, 0.2584, 0.2842]], "relaxed_in": "r²SCAN", "starting_structure": "a calculated one from the Materials Project"}, "ground_state": {"method": "r²SCAN", "program": "our DFT code", "energy_above_hull_meV_per_atom": 0, "magnetic_order": "none"}, "notes_on_the_results": {"notes": ["VASP then ran HSE06 on twelve of the defect's structures and on the perfect cell, with the atoms held. Those are the states that were stable in r²SCAN or might become so, and the hybrid hasn't tested any other charge. The valence-band top is the perfect cell's highest level, moved by r²SCAN's step from its k-point to the true top, and the gap of 4.6 eV is HSE06's by our DFT code. These values leave out spin–orbit coupling, which hardly changes the ground state's gap.", "The study in r²SCAN has these doubts. The closed shell at a charge of 0 came out unstable beside a stable open one, from whose structure it wasn't started. So a lower form or spin of it may have been missed, and its energy and levels aren't settled. That charge may be the lowest in mid-gap, so the energy there isn't settled. With the Fermi level at the conduction-band bottom, Mg on Te's site and a distant vacancy of Mg together may cost less, so there this vacancy may turn into such a pair. By this method a hole also traps itself in the perfect crystal, by 0.46 eV, so no more than the rest of its depth binds it to the defect. The hybrid ran only on its structures, so a level beside a charge of 0 isn't settled here either.", "A hybrid can put a charge's structures and spins in another order than r²SCAN does, and tends to favour bonds between anions. So any other one that r²SCAN had relaxed was to be repeated too, if by r²SCAN's differences of energy it would come within 0.2 eV of being stable in HSE06, or within 0.8 eV where it has more such bonds than r²SCAN's choice. That added two runs, at a charge of −2 and −4. For the charge of −4, a state with one more such bond and no unpaired electron lies 0.35 eV below the first one that HSE06 ran, and takes its place. r²SCAN had put it 0.30 eV above its own choice.", "The level (+3/+2) lies 0.76 eV above the valence-band top and 3.82 eV below the conduction-band bottom.", "At a charge of −6, its 6 nearest O (at first 1.92 Å away) move about 0.25 Å outwards. At a charge of −2, one O atom nearby moves 1.5 Å, and then has 2 O at 1.47 Å. At a charge of +2, one O atom nearby moves 1.7 Å, and then has 2 O at 1.46 Å, while one other O atom moves 1.7 Å, and 6 atoms have between them formed 4 O–O bonds of 1.46 Å. At a charge of +3, with one unpaired electron and 87% of the atoms' spin on five O, one O atom nearby moves 1.9 Å, into the empty site, and then has 2 O at 1.42 Å, while one other O atom moves 1.9 Å, and 6 atoms have between them formed 4 O–O bonds of 1.41 Å.", "At a charge of +1, HSE06 leaves a force of 1.3 eV/Å, net of any in the perfect cell, on an atom of a localised state that misses being stable by 0.27 eV, so that state might gain up to some tenths of an eV by relaxing. With self-interaction taken out, the study in r²SCAN traps a hole 3.68 eV from the valence-band top, at a charge of −5. Methods can differ by half an eV or more on such a carrier, even on one structure.", "At a charge of +4, +3, −3 and −4 at least one starting structure didn't settle, or rearranged the whole cell, and is left out. At a charge of −4 or above, the vacancy's holes can bond the anions around it in many ways. So further starting structures brought those anions together, or moved one towards the empty site. The most promising new structures, if any, were also relaxed in r²SCAN, and count where it finds them clearly lower. A still lower one isn't ruled out. At a charge of −6 the correction for the cell's size is 8.6 eV. It takes the charge as a point, and hasn't been tested here at so high a charge, so what rests on that state is less sure than usual.", "HSE06 often makes so wide a gap too narrow, by a few tenths of an eV or, in the widest, by over 2 eV, so levels may lie further from one edge or both than is given, and one just inside the true gap may be missed.", "Separate calculations, on this crystal or similar ones, suggest that, at a charge of −3, −4, −5 or −6, the vacancy may have a lower structure than this search found, in which an atom of another element has left its own site for the empty one. So the values that this is estimated to change most aren't given, and others may be off by some tenths of an eV. The other values and notes are for the structures that were found, which may persist behind a barrier that wasn't calculated."]}, "run_times": {"this_property": ["Our DFT code, r²SCAN single point (10 atoms, 4×4×4 k-mesh): 4 s on 4 vCPUs (Intel Xeon 6975P-C).", "Our DFT code, HSE06 single point with band energies (10 atoms, 48 k-points, bands at 2 k-points): 35 s on 16 vCPUs (AMD EPYC).", "Our DFT code, r²SCAN single point with band energies (10 atoms, 162 k-points, bands at 4 k-points): 7 s on 4 vCPUs (AMD EPYC).", "Our DFT code, r²SCAN DFPT Γ-point phonons, permittivity and Born charges with their ground state (10 atoms, 4×4×4 k-mesh, further k-points of its own for the field's response): 88 s on 4 vCPUs (Intel Xeon Platinum 8488C).", "pydefect, finite-size charge corrections, 123 runs: 2 to 4 s each on 4 vCPUs, summing to 4.6 min.", "Its runs, timed or not, include those on the perfect crystal, and the semilocal search for the defect's structures."]}}